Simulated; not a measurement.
{"series": "A free film of a compound in the phase polar orthorhombic (Pca2₁) with (011) faces, 8 layers of cations thick, at its crystal's own lattice, with 3 × (O replaced by NH) on each face of the cell", "what_changes": "the compound", "about": "These values are gathered from the members' own records, and the series may have further members that aren't given here. A pair of members is compared in the methods that have both. The methods disagree on it if two put it in opposite orders, each by more than any stated margin, and it's otherwise too close to tell if one is within that margin. Signs are counted likewise. A percentage is null where the mean size is within the margin. Agreement between methods doesn't show that they're right.", "quantities": [{"quantity": "the film's energy over the compound's usual crystal, against free NH3 and H2O at 0 K, in meV per cation", "methods_and_checks": ["Single points, in VASP unless another code is named, on r²SCAN+rVV10 structures that the learned potential PET-MAD searched, at 0 K with static nuclei. One-shot HSE06 is HSE06's energy and levels on r²SCAN+rVV10's orbitals, without self-consistency. It hasn't been checked against measurements. A search with twice the effort, from another seed, found a lower form, by over 0.02 J/m², in 3 of 34 films with an ending or moved ions that keep their phase. The largest gain was 0.09 J/m², or 8% of their mean surface energy. The records give the forms so found, but a film with no such start may have missed as much."], "members": [{"member": "HfO2", "note": "A film that we count as having left this phase is 0.02 J/m² lower in r²SCAN+rVV10. Its faces have over 11 μC/cm² of uncancelled charge. The bare film that its change counts from is only metastable, 0.36 J/m² over one that has left the phase, in r²SCAN+rVV10.", "r²SCAN+rVV10": 1028.6, "r²SCAN": 979.5, "PBEsol": 892.3, "LDA": 956.9, "one-shot HSE06": 911.4, "HSE06": 909.3}, {"member": "ZrO2", "note": "Its faces have over 11 μC/cm² of uncancelled charge. It may be partway to the tetragonal (P4₂/nmc) phase, whose crystal, turned and evenly strained, fits its middle better than its own does: the atoms are a root-mean-square 0.27 Å off, against 0.33. The bare film that its change counts from is only metastable, 0.37 J/m² over one that has left the phase, in r²SCAN+rVV10.", "r²SCAN+rVV10": 969.0, "r²SCAN": 923.8, "PBEsol": 855.5, "LDA": 918.4, "one-shot HSE06": 877.6, "HSE06": 877.2}, {"member": "Hf0.5Zr0.5O2", "note": "Its faces have over 11 μC/cm² of uncancelled charge. It may be partway to the tetragonal (P4₂/nmc) phase, whose crystal, turned and evenly strained, fits its middle better than its own does: the atoms are a root-mean-square 0.31 Å off, against 0.33. The bare film that its change counts from lies on another cut of the crystal, so that change includes rearranging the film from one cut to the other. The bare film that its change counts from is only metastable, 0.35 J/m² over one that has left the phase, in r²SCAN+rVV10.", "r²SCAN+rVV10": 991.4, "r²SCAN": 944.1, "PBEsol": 868.4, "LDA": 932.5, "one-shot HSE06": 887.7, "HSE06": 886.2}], "agreement": {"margin": 3.0, "all methods": {"on_each_member's_sign": {"agree": 3, "disagree": 0}, "on_each_pair's_order": {"agree": 3, "disagree": 0}}, "r²SCAN against r²SCAN+rVV10": {"on_each_member's_sign": {"agree": 3, "disagree": 0}, "on_each_pair's_order": {"agree": 3, "disagree": 0}, "mean_difference": -47.2, "mean_absolute_difference_as_percent_of_the_mean_size": 4.7, "mean_absolute_difference_in_changes_between_members_as_percent_of_their_mean_size": 6.5}, "PBEsol against r²SCAN+rVV10": {"on_each_member's_sign": {"agree": 3, "disagree": 0}, "on_each_pair's_order": {"agree": 3, "disagree": 0}, "mean_difference": -124.0, "mean_absolute_difference_as_percent_of_the_mean_size": 12.5, "mean_absolute_difference_in_changes_between_members_as_percent_of_their_mean_size": 38.3}, "LDA against r²SCAN+rVV10": {"on_each_member's_sign": {"agree": 3, "disagree": 0}, "on_each_pair's_order": {"agree": 3, "disagree": 0}, "mean_difference": -60.4, "mean_absolute_difference_as_percent_of_the_mean_size": 6.1, "mean_absolute_difference_in_changes_between_members_as_percent_of_their_mean_size": 35.4}, "one-shot HSE06 against r²SCAN+rVV10": {"on_each_member's_sign": {"agree": 3, "disagree": 0}, "on_each_pair's_order": {"agree": 3, "disagree": 0}, "mean_difference": -104.0, "mean_absolute_difference_as_percent_of_the_mean_size": 10.4, "mean_absolute_difference_in_changes_between_members_as_percent_of_their_mean_size": 43.3}, "HSE06 against r²SCAN+rVV10": {"on_each_member's_sign": {"agree": 3, "disagree": 0}, "on_each_pair's_order": {"agree": 3, "disagree": 0}, "mean_difference": -105.0, "mean_absolute_difference_as_percent_of_the_mean_size": 10.6, "mean_absolute_difference_in_changes_between_members_as_percent_of_their_mean_size": 46.1}}}, {"quantity": "the film's gap, in eV", "methods_and_checks": ["Single points, in VASP unless another code is named, on r²SCAN+rVV10 structures that the learned potential PET-MAD searched, at 0 K with static nuclei. One-shot HSE06 is HSE06's energy and levels on r²SCAN+rVV10's orbitals, without self-consistency. The crystals' ionisation energies in HSE06, one-shot or self-consistent, against 9 from photoemission on oxides and GaN: 7% off on average (our mark is 10%), and 3 are too large in size; the changes between them are 71% off (mark 50%), and 24 of 27 go the right way. This missed our marks. A search with twice the effort, from another seed, found a lower form, by over 0.02 J/m², in 3 of 34 films with an ending or moved ions that keep their phase. The largest gain was 0.09 J/m², or 8% of their mean surface energy. The records give the forms so found, but a film with no such start may have missed as much. With hydrogen on the faces, the levels depend on which of several nearly tied arrangements is lowest. In 33 of our first 94 watered films with several forms, those within 0.1 eV of each other differed by over 0.5 eV in the vacuum's step, and by up to 1.9 eV, or 30% of an ionisation energy. One-shot gaps are wider than self-consistent ones by 10% in TiO2, 32% in CeO2, and within 5% of them in our other compounds that had both."], "members": [{"member": "HfO2", "note": "A film that we count as having left this phase is 0.02 J/m² lower in r²SCAN+rVV10. Its faces have over 11 μC/cm² of uncancelled charge. The bare film that its change counts from is only metastable, 0.36 J/m² over one that has left the phase, in r²SCAN+rVV10.", "r²SCAN+rVV10": 2.76, "one-shot HSE06": 3.47, "HSE06": 3.3}, {"member": "ZrO2", "note": "Its faces have over 11 μC/cm² of uncancelled charge. It may be partway to the tetragonal (P4₂/nmc) phase, whose crystal, turned and evenly strained, fits its middle better than its own does: the atoms are a root-mean-square 0.27 Å off, against 0.33. The bare film that its change counts from is only metastable, 0.37 J/m² over one that has left the phase, in r²SCAN+rVV10.", "r²SCAN+rVV10": 3.1, "one-shot HSE06": 4.06, "HSE06": 3.8}, {"member": "Hf0.5Zr0.5O2", "note": "Its faces have over 11 μC/cm² of uncancelled charge. It may be partway to the tetragonal (P4₂/nmc) phase, whose crystal, turned and evenly strained, fits its middle better than its own does: the atoms are a root-mean-square 0.31 Å off, against 0.33. The bare film that its change counts from lies on another cut of the crystal, so that change includes rearranging the film from one cut to the other. The bare film that its change counts from is only metastable, 0.35 J/m² over one that has left the phase, in r²SCAN+rVV10.", "r²SCAN+rVV10": 2.92, "one-shot HSE06": 3.75, "HSE06": 3.51}], "agreement": {"margin": 0.05, "all methods": {"on_each_member's_sign": {"agree": 3, "disagree": 0}, "on_each_pair's_order": {"agree": 3, "disagree": 0}}, "one-shot HSE06 against r²SCAN+rVV10": {"on_each_member's_sign": {"agree": 3, "disagree": 0}, "on_each_pair's_order": {"agree": 3, "disagree": 0}, "mean_difference": 0.833, "mean_absolute_difference_as_percent_of_the_mean_size": 28.5, "mean_absolute_difference_in_changes_between_members_as_percent_of_their_mean_size": 73.5}, "HSE06 against r²SCAN+rVV10": {"on_each_member's_sign": {"agree": 3, "disagree": 0}, "on_each_pair's_order": {"agree": 3, "disagree": 0}, "mean_difference": 0.61, "mean_absolute_difference_as_percent_of_the_mean_size": 20.8, "mean_absolute_difference_in_changes_between_members_as_percent_of_their_mean_size": 47.1}}}, {"quantity": "the energy of the change from the bare film, against free NH3 and H2O at 0 K, in eV for each (O replaced by NH)", "methods_and_checks": ["Single points, in VASP unless another code is named, on r²SCAN+rVV10 structures that the learned potential PET-MAD searched, at 0 K with static nuclei. One-shot HSE06 is HSE06's energy and levels on r²SCAN+rVV10's orbitals, without self-consistency. It hasn't been checked against measurements. A search with twice the effort, from another seed, found a lower form, by over 0.02 J/m², in 3 of 34 films with an ending or moved ions that keep their phase. The largest gain was 0.09 J/m², or 8% of their mean surface energy. The records give the forms so found, but a film with no such start may have missed as much."], "members": [{"member": "HfO2", "note": "A film that we count as having left this phase is 0.02 J/m² lower in r²SCAN+rVV10. Its faces have over 11 μC/cm² of uncancelled charge. The bare film that its change counts from is only metastable, 0.36 J/m² over one that has left the phase, in r²SCAN+rVV10.", "r²SCAN+rVV10": 0.958, "r²SCAN": 0.989, "PBEsol": 0.865, "LDA": 0.893, "one-shot HSE06": 0.902, "HSE06": 0.9}, {"member": "ZrO2", "note": "Its faces have over 11 μC/cm² of uncancelled charge. It may be partway to the tetragonal (P4₂/nmc) phase, whose crystal, turned and evenly strained, fits its middle better than its own does: the atoms are a root-mean-square 0.27 Å off, against 0.33. The bare film that its change counts from is only metastable, 0.37 J/m² over one that has left the phase, in r²SCAN+rVV10.", "r²SCAN+rVV10": 0.966, "r²SCAN": 1.0, "PBEsol": 0.904, "LDA": 0.924, "one-shot HSE06": 0.94, "HSE06": 0.94}, {"member": "Hf0.5Zr0.5O2", "note": "Its faces have over 11 μC/cm² of uncancelled charge. It may be partway to the tetragonal (P4₂/nmc) phase, whose crystal, turned and evenly strained, fits its middle better than its own does: the atoms are a root-mean-square 0.31 Å off, against 0.33. The bare film that its change counts from lies on another cut of the crystal, so that change includes rearranging the film from one cut to the other. The bare film that its change counts from is only metastable, 0.35 J/m² over one that has left the phase, in r²SCAN+rVV10.", "r²SCAN+rVV10": 0.954, "r²SCAN": 0.986, "PBEsol": 0.88, "LDA": 0.907, "one-shot HSE06": 0.915, "HSE06": 0.914}], "agreement": {"margin": 0.03, "all methods": {"on_each_member's_sign": {"agree": 3, "disagree": 0}, "on_each_pair's_order": {"agree": 0, "disagree": 0, "too_close_to_tell": 3}}, "r²SCAN against r²SCAN+rVV10": {"on_each_member's_sign": {"agree": 3, "disagree": 0}, "on_each_pair's_order": {"agree": 0, "disagree": 0, "too_close_to_tell": 3}, "mean_difference": 0.0323, "mean_absolute_difference_as_percent_of_the_mean_size": 3.4, "mean_absolute_difference_in_changes_between_members_as_percent_of_their_mean_size": null}, "PBEsol against r²SCAN+rVV10": {"on_each_member's_sign": {"agree": 3, "disagree": 0}, "on_each_pair's_order": {"agree": 0, "disagree": 0, "too_close_to_tell": 3}, "mean_difference": -0.0763, "mean_absolute_difference_as_percent_of_the_mean_size": 8.0, "mean_absolute_difference_in_changes_between_members_as_percent_of_their_mean_size": null}, "LDA against r²SCAN+rVV10": {"on_each_member's_sign": {"agree": 3, "disagree": 0}, "on_each_pair's_order": {"agree": 0, "disagree": 0, "too_close_to_tell": 3}, "mean_difference": -0.0513, "mean_absolute_difference_as_percent_of_the_mean_size": 5.4, "mean_absolute_difference_in_changes_between_members_as_percent_of_their_mean_size": null}, "one-shot HSE06 against r²SCAN+rVV10": {"on_each_member's_sign": {"agree": 3, "disagree": 0}, "on_each_pair's_order": {"agree": 0, "disagree": 0, "too_close_to_tell": 3}, "mean_difference": -0.0403, "mean_absolute_difference_as_percent_of_the_mean_size": 4.2, "mean_absolute_difference_in_changes_between_members_as_percent_of_their_mean_size": null}, "HSE06 against r²SCAN+rVV10": {"on_each_member's_sign": {"agree": 3, "disagree": 0}, "on_each_pair's_order": {"agree": 0, "disagree": 0, "too_close_to_tell": 3}, "mean_difference": -0.0413, "mean_absolute_difference_as_percent_of_the_mean_size": 4.3, "mean_absolute_difference_in_changes_between_members_as_percent_of_their_mean_size": null}}}, {"quantity": "the vacuum's level beside the polarisation's negative face, over that beside its positive one, in eV", "methods_and_checks": ["Single points, in VASP unless another code is named, on r²SCAN+rVV10 structures that the learned potential PET-MAD searched, at 0 K with static nuclei. One-shot HSE06 is HSE06's energy and levels on r²SCAN+rVV10's orbitals, without self-consistency. It hasn't been checked against measurements. A search with twice the effort, from another seed, found a lower form, by over 0.02 J/m², in 3 of 34 films with an ending or moved ions that keep their phase. The largest gain was 0.09 J/m², or 8% of their mean surface energy. The records give the forms so found, but a film with no such start may have missed as much. With hydrogen on the faces, the levels depend on which of several nearly tied arrangements is lowest. In 33 of our first 94 watered films with several forms, those within 0.1 eV of each other differed by over 0.5 eV in the vacuum's step, and by up to 1.9 eV, or 30% of an ionisation energy."], "members": [{"member": "HfO2", "note": "A film that we count as having left this phase is 0.02 J/m² lower in r²SCAN+rVV10. Its faces have over 11 μC/cm² of uncancelled charge. The bare film that its change counts from is only metastable, 0.36 J/m² over one that has left the phase, in r²SCAN+rVV10.", "r²SCAN+rVV10": 0.86, "r²SCAN": 0.86, "PBEsol": 0.76, "LDA": 0.76}, {"member": "ZrO2", "note": "Its faces have over 11 μC/cm² of uncancelled charge. It may be partway to the tetragonal (P4₂/nmc) phase, whose crystal, turned and evenly strained, fits its middle better than its own does: the atoms are a root-mean-square 0.27 Å off, against 0.33. The bare film that its change counts from is only metastable, 0.37 J/m² over one that has left the phase, in r²SCAN+rVV10.", "r²SCAN+rVV10": 0.45, "r²SCAN": 0.46, "PBEsol": 0.39, "LDA": 0.4}, {"member": "Hf0.5Zr0.5O2", "note": "Its faces have over 11 μC/cm² of uncancelled charge. It may be partway to the tetragonal (P4₂/nmc) phase, whose crystal, turned and evenly strained, fits its middle better than its own does: the atoms are a root-mean-square 0.31 Å off, against 0.33. The bare film that its change counts from lies on another cut of the crystal, so that change includes rearranging the film from one cut to the other. The bare film that its change counts from is only metastable, 0.35 J/m² over one that has left the phase, in r²SCAN+rVV10.", "r²SCAN+rVV10": 0.71, "r²SCAN": 0.71, "PBEsol": 0.63, "LDA": 0.64}], "agreement": {"margin": 0.05, "all methods": {"on_each_member's_sign": {"agree": 3, "disagree": 0}, "on_each_pair's_order": {"agree": 3, "disagree": 0}}, "r²SCAN against r²SCAN+rVV10": {"on_each_member's_sign": {"agree": 3, "disagree": 0}, "on_each_pair's_order": {"agree": 3, "disagree": 0}, "mean_difference": 0.00333, "mean_absolute_difference_as_percent_of_the_mean_size": 0.5, "mean_absolute_difference_in_changes_between_members_as_percent_of_their_mean_size": 2.4}, "PBEsol against r²SCAN+rVV10": {"on_each_member's_sign": {"agree": 3, "disagree": 0}, "on_each_pair's_order": {"agree": 3, "disagree": 0}, "mean_difference": -0.08, "mean_absolute_difference_as_percent_of_the_mean_size": 11.9, "mean_absolute_difference_in_changes_between_members_as_percent_of_their_mean_size": 9.8}, "LDA against r²SCAN+rVV10": {"on_each_member's_sign": {"agree": 3, "disagree": 0}, "on_each_pair's_order": {"agree": 3, "disagree": 0}, "mean_difference": -0.0733, "mean_absolute_difference_as_percent_of_the_mean_size": 10.9, "mean_absolute_difference_in_changes_between_members_as_percent_of_their_mean_size": 12.2}}}, {"quantity": "the polar shift in the film's middle, as a percentage of the crystal's", "methods_and_checks": ["Single points, in VASP unless another code is named, on r²SCAN+rVV10 structures that the learned potential PET-MAD searched, at 0 K with static nuclei. One-shot HSE06 is HSE06's energy and levels on r²SCAN+rVV10's orbitals, without self-consistency. It hasn't been checked against measurements. A search with twice the effort, from another seed, found a lower form, by over 0.02 J/m², in 3 of 34 films with an ending or moved ions that keep their phase. The largest gain was 0.09 J/m², or 8% of their mean surface energy. The records give the forms so found, but a film with no such start may have missed as much. With hydrogen on the faces, the levels depend on which of several nearly tied arrangements is lowest. In 33 of our first 94 watered films with several forms, those within 0.1 eV of each other differed by over 0.5 eV in the vacuum's step, and by up to 1.9 eV, or 30% of an ionisation energy."], "members": [{"member": "HfO2", "note": "A film that we count as having left this phase is 0.02 J/m² lower in r²SCAN+rVV10. Its faces have over 11 μC/cm² of uncancelled charge. The bare film that its change counts from is only metastable, 0.36 J/m² over one that has left the phase, in r²SCAN+rVV10.", "r²SCAN+rVV10": 47.0}, {"member": "ZrO2", "note": "Its faces have over 11 μC/cm² of uncancelled charge. It may be partway to the tetragonal (P4₂/nmc) phase, whose crystal, turned and evenly strained, fits its middle better than its own does: the atoms are a root-mean-square 0.27 Å off, against 0.33. The bare film that its change counts from is only metastable, 0.37 J/m² over one that has left the phase, in r²SCAN+rVV10.", "r²SCAN+rVV10": 38.0}, {"member": "Hf0.5Zr0.5O2", "note": "Its faces have over 11 μC/cm² of uncancelled charge. It may be partway to the tetragonal (P4₂/nmc) phase, whose crystal, turned and evenly strained, fits its middle better than its own does: the atoms are a root-mean-square 0.31 Å off, against 0.33. The bare film that its change counts from lies on another cut of the crystal, so that change includes rearranging the film from one cut to the other. The bare film that its change counts from is only metastable, 0.35 J/m² over one that has left the phase, in r²SCAN+rVV10.", "r²SCAN+rVV10": 45.0}]}]}